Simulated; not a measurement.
{"reaction": "[LuF3]2 → 2 LuF3", "what": "Splitting the dimer of lutetium trifluoride, in the gas", "about": "Each species is calculated as one uncharged molecule in vacuum, in its lowest form found, whatever its form in a real solid, liquid or vapour. Molecules are chosen to fill series, and some have never been made.", "series": ["Splitting the dimer of MF3, in the gas", "Splitting the dimer of LuZ3, in the gas"], "method": {"program": "The DFT code, in Gaussian basis sets, with all electrons and scalar relativity (X2C).", "structures": "Shapes, conformers and spins were searched with the learned potential OrbMol-v2. The lowest few of each spin were then relaxed in PBE0-D3(BJ), which also gave the harmonic vibrations. That used x2c-TZVPPall on C and H, and the energies' basis on other atoms.", "energies": "Single points on those structures, each with a search for lower electronic states, in x2c-TZVPPall (quadruple zeta from K on) with added diffuse functions, and with no counterpoise correction. Open shells are unrestricted, and so is a singlet where that lowers it. Each species has the spin that is lowest in ωB97M-V, which is the main method. ωB97M(2) is a double hybrid.", "CCSD(T)": "On restricted Hartree–Fock orbitals, in x2c-TZVPPall, plus MP2's change on going to x2c-QZVPPall with added diffuse functions. Hf to Hg instead have cc-pwCVTZ-PP and cc-pwCVQZ-PP, with core potentials. The valence is correlated, with any shells just under it, and the rest is frozen. It isn't extrapolated to a complete basis.", "thermal_terms": "An ideal gas at 1 bar, of rigid rotors with PBE0-D3(BJ)'s unscaled harmonic vibrations. The entropy of modes under about 100 cm⁻¹ is damped by Grimme's formula. Only one conformer counts, so entropies and free energies of floppy molecules are rough. All the methods share these terms, and the spin–orbit shift.", "charges_and_bond_orders": "Intrinsic charges and spin populations come from the DFT code's own form of intrinsic atomic orbitals, and bond orders are Wiberg–Mayer indices in similar orbitals.", "spin_orbit_coupling": "Its shift is that of self-consistent two-component PBE0, in a triple-zeta basis with spin–orbit core potentials on heavy atoms. A light degenerate radical has its first-order lowering instead, and a free F, Cl or Br atom has its hydride's shift plus that lowering (an atom's from the DFT code's built-in PBE atom)."}, "check_against_measurements": "This reaction counts as unchecked, as the check had too few cases like it. On 20 measured enthalpies of splitting dimers (halides of Li, Na, K, Al, Ga, In, Sn and Fe, and Al2Me6), ωB97M-V is off by a mean of 5 kJ/mol (3.1%), and passes the marks that were set beforehand.", "check_of_the_search": "Of 139 random reactions that were searched again, with 2.5 times the effort and other random starts, 0 of 263 species and 2 of 32 saddles came out over 4 kJ/mol lower. The largest fall in a barrier was 41 kJ/mol (13%). The reaction enthalpies moved by a mean of 0.1 kJ/mol (0.04%). That leaves out 1 whose repeat hadn't ended.", "products_less_reactants": {"enthalpy_at_298_K_kJ_per_mol": {"ωB97M-V": 270.7, "PBE0-D3(BJ)": 262.7, "r²SCAN-D4": 276.3, "ωB97M(2)": 274.4, "CCSD(T)": 277.1}, "agreement": "The 5 values agree on its sign. They span 14 kJ/mol, or 5% of ωB97M-V's.", "its_parts_kJ_per_mol": {"ωB97M-V electronic energy": 276.9, "spin–orbit shift": -1.0, "PBE0-D3(BJ) zero-point energy": -5.4, "heating to 298 K": 0.1}, "PBE0-D3(BJ)_entropy_at_298_K_J_per_mol_K": 183, "ωB97M-V_Gibbs_energy_at_1_bar_kJ_per_mol": {"298 K": 216, "500 K": 178, "700 K": 140}, "D3(BJ)_dispersion's_part_of_PBE0's_value_kJ_per_mol": 6.6}, "ceilings_on_the_rate": {"method": "A rough ceiling, as no path was searched: the equilibrium constant, times the rate at which the two products would rejoin if every collision of hard spheres 5 Å across did so, and at most kT/h. A barrier to rejoining, a change of spin or the need to line up makes the real rate lower, perhaps by powers of ten. It's the forward rate alone, in the high-pressure limit, so a small molecule at a reactor's pressure can be far slower, and a surface far faster. The rates aren't checked against measurements, and an error of 10 kJ/mol changes one 8-fold at 300 °C. The methods share their entropies, whose error can be tenfold too, and isn't in the spread.", "200 °C": {"log10_of_the_rate_per_s": {"ωB97M-V": -10.9, "PBE0-D3(BJ)": -10.0, "r²SCAN-D4": -11.5, "ωB97M(2)": -11.3, "CCSD(T)": -11.6}, "spread_across_methods_in_powers_of_ten": 1.6, "in_ωB97M-V": {"set_by": "the products' parting", "ΔH_kJ_per_mol": 268, "log10_of_the_prefactor_of_exp(−ΔH/RT)_per_s": 18.7}}, "300 °C": {"log10_of_the_rate_per_s": {"ωB97M-V": -5.7, "PBE0-D3(BJ)": -5.0, "r²SCAN-D4": -6.2, "ωB97M(2)": -6.1, "CCSD(T)": -6.3}, "spread_across_methods_in_powers_of_ten": 1.3, "in_ωB97M-V": {"set_by": "the products' parting", "ΔH_kJ_per_mol": 266, "log10_of_the_prefactor_of_exp(−ΔH/RT)_per_s": 18.6}}, "400 °C": {"log10_of_the_rate_per_s": {"ωB97M-V": -2.1, "PBE0-D3(BJ)": -1.5, "r²SCAN-D4": -2.5, "ωB97M(2)": -2.4, "CCSD(T)": -2.6}, "spread_across_methods_in_powers_of_ten": 1.1, "in_ωB97M-V": {"set_by": "the products' parting", "ΔH_kJ_per_mol": 265, "log10_of_the_prefactor_of_exp(−ΔH/RT)_per_s": 18.5}}}, "species": [{"species": "[LuF3]2", "name": "lutetium trifluoride dimer", "formula": "F6Lu2", "spin": "singlet", "starts_relaxed": {"by the learned potential": 56, "by DFT, until clearly higher": 4}, "in_PBE0-D3(BJ)": {"bonds_to_the_centre": [{"ligand": "F", "count": 4, "distances_Å": {"Lu–F": 1.953}, "bond_order": 0.79, "relaxed_force_constant_N_per_m": 337, "ligand's_intrinsic_charge_e": -0.55}, {"ligand": "F", "count": 2, "binds": "bridging", "distances_Å": {"Lu–F": [2.148, 2.148]}, "sum_of_those_bonds'_orders": 0.84, "ligand's_intrinsic_charge_e": -0.53}], "angles_degrees": {"F–Lu–F": [75, 115, 116]}, "distance_between_the_centres_Å": 3.414, "bond_order_between_the_centres": 0.0, "centre's_charge_e": {"intrinsic": 1.63, "Bader": 2.32}, "dipole_moment_D": 0.01, "highest_filled_level_eV": -10.82, "orbital_gap_eV": 8.79, "zero_point_energy_kJ_per_mol": 29.8, "entropy_at_298_K_J_per_mol_K": 461, "strongest_harmonic_infrared_bands_[cm⁻¹,km/mol]": [[139, 27], [186, 18], [370, 95], [422, 287], [587, 443]], "atoms_Å": "Lu 0.000 0.000 0.000; F 0.509 1.395 -1.268; F -0.822 -1.773 -0.891; F 1.244 -0.324 1.471; Lu -2.897 -1.775 -0.336; F -3.403 -3.171 0.932; F -2.075 -0.003 0.556; F -4.140 -1.455 -1.808"}}, {"species": "LuF3", "name": "lutetium trifluoride", "formula": "F3Lu", "spin": "singlet", "starts_relaxed": {"by the learned potential": 16, "by DFT, until clearly higher": 3}, "in_PBE0-D3(BJ)": {"bonds_to_the_centre": [{"ligand": "F", "count": 3, "distances_Å": {"Lu–F": 1.965}, "bond_order": 0.75, "relaxed_force_constant_N_per_m": 317, "ligand's_intrinsic_charge_e": -0.57}], "angles_degrees": {"F–Lu–F": [120]}, "centre's_charge_e": {"intrinsic": 1.72, "Bader": 2.32}, "dipole_moment_D": 0.55, "highest_filled_level_eV": -10.67, "orbital_gap_eV": 8.07, "zero_point_energy_kJ_per_mol": 12.2, "entropy_at_298_K_J_per_mol_K": 322, "strongest_harmonic_infrared_bands_[cm⁻¹,km/mol]": [[143, 30], [576, 350]], "atoms_Å": "Lu 0.000 0.000 0.000; F 0.375 1.199 -1.511; F 1.365 -0.282 1.385; F -1.794 -0.770 0.223"}}], "notes_on_the_results": {"remarks": ["The dimer is bridged by 2 F."]}, "run_times": ["search over shapes, conformers and spins, with the learned potential OrbMol-v2, 2 runs (4 to 8 atoms): 18 to 34 s each on 4 vCPUs (AMD EPYC, Intel Xeon).", "PBE0-D3(BJ) relaxations and vibrations, in the DFT code (8 atoms): 805 s on 8 vCPUs (AMD EPYC).", "single points in four functionals, with PBE0's charges and bond orders, in the DFT code (8 atoms): 133 s on 8 vCPUs (AMD EPYC).", "PBE0-D3(BJ) relaxations and vibrations, in the DFT code (4 atoms): 227 s on 4 vCPUs (AMD EPYC).", "single points in four functionals, with PBE0's charges and bond orders, in the DFT code (4 atoms): 66 s on 4 vCPUs (AMD EPYC).", "PBE0 single points without and with spin–orbit coupling, in the DFT code (8 atoms): 40 s on 8 vCPUs (AMD EPYC).", "CCSD(T) in a triple-zeta basis, and MP2 in a quadruple-zeta one, in the DFT code (8 atoms): 801 s on 16 vCPUs (Intel Xeon).", "PBE0 single points without and with spin–orbit coupling, in the DFT code (4 atoms): 11 s on 4 vCPUs (AMD EPYC).", "CCSD(T) in a triple-zeta basis, and MP2 in a quadruple-zeta one, in the DFT code (4 atoms): 35 s on 8 vCPUs (AMD EPYC)."]}